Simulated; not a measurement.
{"formula": "WRh5Ir4", "space_group": "P1", "property": "Mössbauer parameters", "of": {"nucleus": "193Ir"}, "method": {"name": "r²SCAN", "program": "dft", "known_error": "These runs use's own PAW data, which differ from the ground state's."}, "notes": ["Spin–orbit coupling is left out, which can move the gradients at and beside W and Ir. In our tests it moved some heavy elements' by next to nothing, and Bi's in Bi₂Se₃ by over half.", "Where the asymmetry is near 1, the signs and Vzz's axis say little."], "values": {"sites": {"Ir1": {"isomer_shift_mm_per_s": 0.48, "quadrupole_splitting_mm_per_s": -0.47, "Vzz_1e21_V_per_m2": -2.75, "asymmetry": 0.84, "Vzz_axis": "at 31° to its shortest bond (to W)"}, "Ir2": {"isomer_shift_mm_per_s": 0.59, "quadrupole_splitting_mm_per_s": -1.14, "Vzz_1e21_V_per_m2": -6.68, "asymmetry": 0.83, "Vzz_axis": "at 77° to its shortest bond (to Ir)"}, "Ir3": {"isomer_shift_mm_per_s": 0.55, "quadrupole_splitting_mm_per_s": -0.67, "Vzz_1e21_V_per_m2": -3.96, "asymmetry": 0.81, "Vzz_axis": "at 34° to its shortest bond (to W)"}, "Ir4": {"isomer_shift_mm_per_s": 0.48, "quadrupole_splitting_mm_per_s": 0.87, "Vzz_1e21_V_per_m2": 5.17, "asymmetry": 0.77, "Vzz_axis": "at 12° to its shortest bond (to Rh)"}}, "mean_isomer_shift_mm_per_s": 0.53}, "structure": {"cell": {"a": 4.696, "b": 5.424, "c": 6.056, "alpha": 77.09, "beta": 75.09, "gamma": 73.12}, "sites": [["W", "1a", 0, 0, 0], ["Rh", "1a", 0.0032, 0.5007, 0.0018], ["Rh", "1a", 0.199, 0.801, 0.5992], ["Rh", "1a", 0.3984, 0.6037, 0.1947], ["Rh", "1a", 0.5999, 0.9011, 0.8021], ["Rh", "1a", 0.8005, 0.7, 0.3985], ["Ir", "1a", 0.1989, 0.2983, 0.6035], ["Ir", "1a", 0.4011, 0.1022, 0.202], ["Ir", "1a", 0.6036, 0.395, 0.8078], ["Ir", "1a", 0.802, 0.1994, 0.4052]], "relaxed_in": "r²SCAN", "starting_structure": "a calculated one from the Alexandria database"}, "ground_state": {"method": "r²SCAN", "program": "dft", "energy_above_hull_meV_per_atom": 41, "magnetic_order": "none"}, "notes_on_the_results": {"notes": ["The parameters are for atoms at rest. Velocities are for the γ ray of 73 keV. The splitting has the sign of eQVzz, for the ground level's tabulated quadrupole moment Q of +751 mb (Stone, IAEA, INDC(NDS)-0833, 2021). A site's number counts its element's sites in the structure's order.", "By Löwdin's projections in the DFT code, Ir2's d orbitals hold 7.84 electrons, and dxy + dx²−y² − (dxz + dyz)/2 − dz² is −0.05, with z along the axis of Vzz; Ir3's d orbitals hold 7.84 electrons, and dxy + dx²−y² − (dxz + dyz)/2 − dz² is −0.04, with z along the axis of Vzz; Ir4's d orbitals hold 7.85 electrons, and dxy + dx²−y² − (dxz + dyz)/2 − dz² is −0.01, with z along the axis of Vzz. These counts move charge from anions to cations, so they compare only between sites with like neighbours, and to about 0.03 electron. A positive imbalance makes Vzz more positive, but uneven p orbitals, which aren't counted, often outweigh it.", "The isomer shift is against Ir metal, from the density at the nucleus by a straight line that is fitted to the measured shifts of 7 sites. So few sites make the known error itself unsure, and five of them are complex ions, which we calculated in salts of our own choice."]}, "run_times": {"this_property": ["r²SCAN single point with electric field gradients (10 atoms, 2,880 k-points): 5.8 min on 16 vCPUs (Intel Xeon).", "r²SCAN single point with electric field gradients on a coarser k-mesh as a check (10 atoms, 1,386 k-points): 2.1 min on 16 vCPUs (Intel Xeon).", "r²SCAN single point (10 atoms, 616 k-points): 34 s on 16 vCPUs (AMD EPYC).", "Together these used 2.3 vCPU-hours."]}}